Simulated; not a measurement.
{"formula": "Ba6Pt2Ag", "space_group": "R3", "property": "Bader charges", "method": {"name": "r²SCAN, with Bader's analysis of the density", "program": "our DFT code", "known_error": "In our tests on over 100 crystals, our DFT code's and VASP's mean charges of an element differed by 0.01 e in the median, and by about 0.3 e at most, in perchlorates, where our DFT code's match a calculation with all the electrons."}, "notes": ["Sites are numbered by element in the order of the structure's list, and are given only where an element's atoms differ by 0.05 e or more.", "A Bader charge is not an oxidation state: in a salt it's usually smaller, and in an alloy it also counts how the atoms share the space.", "Our own script averages the atoms' charges, and gives any maximum of the density on a bond between two like atoms of a non-metal or metalloid to those atoms.", "Electrons between the atoms, as in an electride, count as an atom's unless the density has a maximum there.", "The values leave out spin–orbit coupling."], "structure": {"cell": {"a": 8.02, "c": 22.714}, "sites": [["Ba", "9b", -0.0004, 0.3472, 0], ["Ba", "9b", 0.002, 0.7008, 0.4984], ["Pt", "3a", 0, 0, 0.4093], ["Pt", "3a", 0, 0, 0.5885], ["Ag", "3a", 0, 0, 0.0847]], "relaxed_in": "r²SCAN", "starting_structure": "a calculated one from the Alexandria database"}, "values": {"mean_charges_e": {"Ba": 0.89, "Pt": -1.94, "Ag": -1.44}, "charges_of_unlike_sites_e": {"Ba1": 0.92, "Ba2": 0.85, "Pt1": -1.83, "Pt2": -2.04}, "mean_basin_volumes_Å3": {"Ba": 45.2, "Pt": 49.1, "Ag": 52.4}}, "ground_state": {"method": "r²SCAN", "program": "our DFT code", "energy_above_hull_meV_per_atom": 44, "magnetic_order": "none"}, "run_times": {"this_property": ["Our DFT code, r²SCAN single point with Bader charges (9 atoms, 6×6×6 k-mesh): 19 s on 16 vCPUs (AMD EPYC)."]}}